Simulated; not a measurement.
{"material": "P6₃/mmc Cr₂AlC(0001) on P-3m1 NiTe₂(0001)", "family": "joints between two conductors", "design": {"substrate": "NiTe2", "film": "Cr2AlC", "fit": 1}, "method": "One abrupt interface between two stoichiometric slabs in vacuum, at 0 K, with the film strained to the substrate. Indices are on the axes of each space group's standard setting. Each crystal was relaxed beforehand in r²SCAN+rVV10 in VASP. The learned potential PET-MAD ranked its faces and endings, and with D3 chose the arrangement, and but for magnetic metals and some other magnets set the film's thinning and inner displacements and each slab's far face, which DFT holds as they are. r²SCAN+rVV10 in our DFT code (PAW, 480 eV, dipole correction) relaxed up to 6 Å on each side of the interface, and the same atoms of each slab alone, for up to three pairs of endings. The values are those of the pair with the highest work of separation less the cost of its two cuts, which is the potential's less what the bare slabs gain in DFT.", "check_against_measurements": {"summary": "The works were compared with published values for 30 pairs. The 6 pairs of solid elements, whose values rest on estimated surface energies, were 0.27 J/m² off (root mean square), but the 24 of a metal on a carbide, nitride or boride, mostly measured as liquid drops and then raised by 28% (the median by which the solid metals' calculated surface energies exceed their liquids' measured surface tensions), were 1.3 J/m² too high on average, and their differences hardly beat predicting none (1.15 against 1.26 J/m²). The work functions of 41 faces, nearly all of elements, were 0.31 eV off, and 0.11 eV too low on average. Works between other compounds, and the distance, are unchecked. About a fifth of the library was added after this comparison: most of its magnets, ordered alloys and semimetals, every crystal of over 24 atoms, and those with Pr, Nd or a noble gas.", "properties": {"work of separation": {"bar": "missed, with an error in a change of 1.18 J/m², against a bar of 0.45 and 1.44 for predicting no change", "least_change_taken_as_resolved": "1.45 J/m²"}, "contact potential": {"bar": "missed, with an error in a change of 0.41 eV, against a bar of 0.30 and 0.82 for predicting no change", "least_change_taken_as_resolved": "0.45 eV"}}}, "warnings": ["Cr₂AlC is taken to have no magnetic order, and so has no spin here, whether or not r²SCAN would give it a moment.", "Nothing tests how far the two crystals would react in time, or whether this interface could be grown. Other faces, endings or oxygen contents can give very different values."], "substrate": {"formula": "NiTe2", "space_group": "P-3m1", "lattice_lengths_A": [3.849, 3.849, 5.288], "face": "(0001)", "cells_in_the_ending": 1, "outer_planes_before_relaxing": "Te, Ni at 1.3 Å, Te at 2.6 Å", "on_the_relaxed_bare_face": "each element's outermost atom lies at a depth of 0.0 Å for Te and 1.3 Å for Ni", "bare_work_function_eV": 4.68}, "film": {"formula": "Cr2AlC", "space_group": "P6_3/mmc", "lattice_lengths_A": [2.824, 2.824, 12.603], "face": "(0001)", "cells_in_the_ending": 1, "outer_planes_before_relaxing": "Cr, C at 1.1 Å, Cr at 2.1 Å", "on_the_relaxed_bare_face": "each element's outermost atom lies at a depth of 0.0 Å for Cr, 1.0 Å for C and 4.2 Å for Al", "note": "The lattice lengths are the unstrained crystal's, and the bare levels the strained film's.", "bare_work_function_eV": 4.72}, "fit": "13 cells of Cr₂AlC(0001) on 7 of NiTe₂(0001), with [2-750] along [5-4-10], in 89.8 Å² and 167 atoms; the film is strained by +0.0% and +0.0% in the plane and −0.2% along its normal", "values": {"work_of_separation_J_per_m2": 2.63, "shortest_distance_across_A": 2.52, "contact_potential_eV": 0.04}, "standard_errors": {}, "definitions": {"work_of_separation_J_per_m2": "The energy to part the interface into two relaxed slabs, with the film still strained.", "shortest_distance_across_A": "The shortest distance between an atom of the substrate and one of the film.", "contact_potential_eV": "The film's work function less the substrate's, on the bare faces that join."}, "search": ["the learned potential PET-MAD, with D3's dispersion, relaxed 32 placings of 2 pairs of endings, and has a work of separation of 2.55 J/m² for this one", "NiTe₂ ends, before relaxing and in one cell of its face, in Te, Ni at 1.3 Å, Te at 2.6 Å", "Cr₂AlC ends, before relaxing and in one cell of its face, in Cr, C at 1.1 Å, Cr at 2.1 Å"], "other_endings": ["in the same DFT with Cr₂AlC ending in Al, Cr at 2.1 Å, which ranks 1.12 J/m² behind: contact potential −0.19 eV and work of separation 1.46 J/m², with a bare work function of 4.50 eV for Cr₂AlC and Al–Te nearest across (its joined cell's furthest atom, of Te, moved 0.32 Å)"], "bonding": "shortest distance across 2.52 Å (Cr–Te, the film's atom first); contacts within 1.17 times their covalent radii and 0.7 Å of both atoms' shortest: Cr–Te 16.7 per nm² at 2.52–3.10 Å", "structure": {"cell_A": [[-1.925, 10.0, 0.0], [-7.698, -6.667, 0.0], [0.0, 0.0, 40.32]], "symbols": "Te Ni Te Te Ni Te Te Ni Te Te Ni Te Te Ni Te Te Ni Te Te Ni Te Te Ni Te Te Ni Te Te Ni Te Te Ni Te Te Ni Te Te Ni Te Te Ni Te Te Ni Te Te Ni Te Te Ni Te Te Ni Te Te Ni Te Te Ni Te Te Ni Te Al Cr C Cr Al Cr C Cr Al Cr C Cr Al Cr C Cr Al Cr C Cr Al Cr C Cr Al Cr C Cr Al Cr C Cr Al Cr C Cr Al Cr C Cr Al Cr C Cr Al Cr C Cr Al Cr C Cr Al Cr C Cr Al Cr C Cr Al Cr C Cr Al Cr C Cr Al Cr C Cr Al Cr C Cr Al Cr C Cr Al Cr C Cr Al Cr C Cr Al Cr C Cr Al Cr C Cr Al Cr C Cr Al Cr C Cr", "substrate_atoms": 63, "positions_from_the_learned_potential_A": [[-3.85, -2.23, 7.04], [-5.77, -3.34, 8.36], [-5.77, -1.12, 9.64], [-3.85, -2.22, 12.38], [-5.77, -3.33, 13.68], [-5.77, -1.11, 14.98], [-3.78, -2.22, 17.64], [-5.75, -3.32, 18.9], [-5.76, -1.1, 20.21], [-5.77, 1.11, 7.04], [-7.7, -0.01, 8.36], [-7.7, 2.22, 9.64], [-5.77, 1.11, 12.38], [-7.7, -0.0, 13.68], [-7.7, 2.22, 14.98], [-5.76, 1.16, 17.65], [-7.69, -0.01, 18.84], [-7.72, 2.21, 20.3], [-1.92, 1.11, 7.04], [-3.85, -0.01, 8.36], [-3.85, 2.22, 9.64], [-1.92, 1.11, 12.38], [-3.85, -0.0, 13.68], [-3.85, 2.22, 14.98], [-1.91, 1.11, 17.64], [-3.83, 0.02, 18.88], [-3.87, 2.29, 20.37], [-3.85, 4.44, 7.04], [-5.77, 3.33, 8.36], [-5.77, 5.55, 9.64], [-3.85, 4.44, 12.38], [-5.77, 3.33, 13.68], [-5.77, 5.56, 14.98], [-3.87, 4.47, 17.62], [-5.79, 3.37, 18.94], [-5.77, 5.6, 20.43], [-7.7, 4.44, 7.04], [-1.92, 9.99, 8.36], [-7.7, -4.45, 9.64], [-7.7, 4.44, 12.38], [0.0, 0.0, 13.68], [-7.7, -4.44, 14.98], [-7.69, 4.49, 17.64], [-9.62, 3.33, 18.87], [-7.71, -4.52, 20.49], [-7.7, -2.23, 7.04], [-1.92, 3.33, 8.36], [-1.93, 5.55, 9.64], [-7.7, -2.22, 12.38], [-1.92, 3.33, 13.68], [-1.92, 5.56, 14.98], [-7.72, -2.26, 17.66], [-1.93, 3.32, 18.91], [-1.97, 5.49, 20.4], [-1.92, 7.77, 7.04], [-3.85, 6.66, 8.36], [-1.93, -1.12, 9.64], [-1.92, 7.78, 12.38], [-3.85, 6.67, 13.68], [-1.92, -1.11, 14.98], [-1.94, 7.75, 17.64], [-3.84, 6.67, 19.0], [-1.87, -1.11, 20.43], [-2.43, 7.06, 33.28], [-3.91, 6.37, 31.11], [-3.76, 7.99, 30.05], [-2.43, 7.05, 28.97], [-3.91, 6.37, 26.87], [-2.43, 7.06, 24.78], [-3.76, 7.98, 23.7], [-3.91, 6.35, 22.56], [-4.06, 4.75, 33.28], [-5.54, 4.06, 31.11], [-5.39, 5.69, 30.05], [-4.06, 4.74, 28.97], [-5.54, 4.07, 26.87], [-4.05, 4.75, 24.76], [-5.38, 5.69, 23.71], [-5.52, 4.09, 22.63], [-1.25, 4.49, 33.28], [-2.72, 3.8, 31.11], [-2.58, 5.43, 30.05], [-1.24, 4.49, 28.97], [-2.73, 3.81, 26.87], [-1.25, 4.49, 24.77], [-2.59, 5.44, 23.71], [-2.75, 3.82, 22.6], [-5.69, 2.44, 33.28], [-7.17, 1.75, 31.11], [-7.02, 3.38, 30.05], [-5.68, 2.44, 28.97], [-7.17, 1.76, 26.88], [-5.69, 2.44, 24.79], [-7.01, 3.39, 23.69], [-7.19, 1.78, 22.69], [-2.88, 2.19, 33.28], [-4.35, 1.5, 31.11], [-4.2, 3.12, 30.05], [-2.87, 2.18, 28.97], [-4.35, 1.5, 26.87], [-2.86, 2.18, 24.77], [-4.2, 3.13, 23.72], [-4.34, 1.53, 22.7], [-7.76, -4.74, 33.28], [-1.54, 1.24, 31.11], [-1.39, 2.87, 30.05], [-7.76, -4.74, 28.97], [-1.54, 1.24, 26.87], [-7.76, -4.74, 24.76], [-1.4, 2.88, 23.67], [-1.51, 1.25, 22.61], [-7.32, 0.13, 33.28], [-8.79, -0.55, 31.11], [-8.65, 1.07, 30.05], [-7.31, 0.13, 28.97], [-8.8, -0.55, 26.87], [-7.31, 0.14, 24.79], [-8.65, 1.08, 23.71], [-8.82, -0.56, 22.7], [-4.51, -0.12, 33.28], [-5.98, -0.81, 31.11], [-5.83, 0.81, 30.05], [-4.5, -0.13, 28.97], [-5.98, -0.81, 26.88], [-4.49, -0.12, 24.79], [-5.84, 0.82, 23.7], [-5.97, -0.82, 22.69], [-1.69, -0.38, 33.28], [-3.17, -1.07, 31.11], [-3.02, 0.56, 30.05], [-1.69, -0.38, 28.97], [-3.16, -1.07, 26.87], [-1.68, -0.38, 24.76], [-3.01, 0.56, 23.69], [-3.15, -1.07, 22.67], [-8.5, 2.7, 33.28], [-2.28, 8.68, 31.11], [-0.21, 0.3, 30.05], [-8.5, 2.69, 28.97], [-2.28, 8.68, 26.87], [-8.5, 2.71, 24.78], [-0.21, 0.31, 23.67], [-2.29, 8.68, 22.64], [-6.13, -2.43, 33.28], [-7.61, -3.12, 31.11], [-7.46, -1.49, 30.05], [-6.13, -2.43, 28.97], [-7.62, -3.12, 26.87], [-6.13, -2.43, 24.79], [-7.46, -1.49, 23.71], [-7.61, -3.13, 22.66], [-3.32, -2.69, 33.28], [-4.8, -3.37, 31.11], [-4.65, -1.75, 30.05], [-3.32, -2.69, 28.97], [-4.79, -3.37, 26.87], [-3.31, -2.69, 24.78], [-4.65, -1.75, 23.72], [-4.77, -3.37, 22.65], [-6.87, 5.01, 33.28], [-8.35, 4.32, 31.11], [-6.28, -4.06, 30.05], [-6.87, 5.0, 28.97], [-8.35, 4.33, 26.87], [-6.87, 5.0, 24.76], [-6.27, -4.05, 23.69], [-8.37, 4.33, 22.62]], "relaxed_positions_A": [[-3.85, -2.23, 7.04], [-5.77, -3.34, 8.36], [-5.77, -1.12, 9.64], [-3.85, -2.22, 12.38], [-5.77, -3.33, 13.68], [-5.77, -1.11, 14.98], [-3.78, -2.26, 17.61], [-5.76, -3.36, 18.88], [-5.8, -1.14, 20.17], [-5.77, 1.11, 7.04], [-7.7, -0.01, 8.36], [-7.7, 2.22, 9.64], [-5.77, 1.11, 12.38], [-7.7, 0.0, 13.68], [-7.7, 2.22, 14.98], [-5.79, 1.12, 17.62], [-7.71, -0.04, 18.84], [-7.72, 2.17, 20.25], [-1.92, 1.11, 7.04], [-3.85, -0.01, 8.36], [-3.85, 2.22, 9.64], [-1.92, 1.11, 12.38], [-3.85, 0.0, 13.68], [-3.85, 2.22, 14.98], [-1.93, 1.07, 17.61], [-3.86, -0.03, 18.84], [-3.88, 2.16, 20.27], [-3.85, 4.44, 7.04], [-5.77, 3.33, 8.36], [-5.77, 5.55, 9.64], [-3.85, 4.44, 12.38], [-5.77, 3.33, 13.68], [-5.77, 5.56, 14.98], [-3.9, 4.45, 17.6], [-5.79, 3.32, 18.92], [-5.8, 5.57, 20.44], [-7.7, 4.44, 7.04], [-1.92, 9.99, 8.36], [-7.7, -4.45, 9.64], [-7.7, 4.44, 12.38], [0.0, 0.0, 13.68], [-7.7, -4.44, 14.98], [-7.68, 4.47, 17.61], [-9.63, 3.3, 18.84], [-7.72, -4.59, 20.47], [-7.7, -2.23, 7.04], [-1.92, 3.33, 8.36], [-1.93, 5.55, 9.64], [-7.7, -2.22, 12.38], [-1.92, 3.33, 13.68], [-1.92, 5.56, 14.98], [-7.77, -2.29, 17.64], [-1.96, 3.29, 18.92], [-2.01, 5.42, 20.41], [-1.92, 7.77, 7.04], [-3.85, 6.66, 8.36], [-1.93, -1.12, 9.64], [-1.92, 7.78, 12.38], [-3.85, 6.67, 13.68], [-1.92, -1.11, 14.98], [-1.97, 7.69, 17.62], [-3.86, 6.62, 19.04], [-1.85, -1.16, 20.41], [-2.41, 7.06, 33.22], [-3.89, 6.38, 31.04], [-3.74, 8.0, 29.99], [-2.4, 7.06, 28.91], [-3.88, 6.37, 26.83], [-2.41, 7.06, 24.75], [-3.74, 7.98, 23.68], [-3.89, 6.35, 22.57], [-4.04, 4.76, 33.22], [-5.51, 4.07, 31.04], [-5.37, 5.69, 29.99], [-4.03, 4.75, 28.91], [-5.52, 4.07, 26.83], [-4.03, 4.74, 24.74], [-5.36, 5.69, 23.69], [-5.51, 4.09, 22.64], [-1.23, 4.5, 33.22], [-2.7, 3.81, 31.04], [-2.55, 5.44, 29.99], [-1.22, 4.5, 28.91], [-2.7, 3.8, 26.83], [-1.23, 4.48, 24.74], [-2.56, 5.43, 23.68], [-2.72, 3.84, 22.6], [-5.67, 2.45, 33.22], [-7.14, 1.76, 31.04], [-7.0, 3.39, 29.99], [-5.66, 2.44, 28.91], [-7.15, 1.76, 26.83], [-5.67, 2.45, 24.75], [-7.0, 3.39, 23.65], [-7.15, 1.76, 22.67], [-2.85, 2.19, 33.22], [-4.33, 1.5, 31.04], [-4.18, 3.13, 29.99], [-2.85, 2.19, 28.91], [-4.33, 1.5, 26.83], [-2.84, 2.18, 24.73], [-4.18, 3.13, 23.67], [-4.33, 1.52, 22.67], [-7.74, -4.73, 33.22], [-1.52, 1.25, 31.04], [-1.37, 2.87, 29.99], [-7.73, -4.74, 28.91], [-1.52, 1.25, 26.83], [-7.74, -4.74, 24.74], [-1.38, 2.87, 23.64], [-1.49, 1.25, 22.61], [-7.3, 0.14, 33.22], [-8.77, -0.55, 31.04], [-8.62, 1.08, 29.99], [-7.29, 0.14, 28.91], [-8.77, -0.55, 26.83], [-7.29, 0.13, 24.75], [-8.63, 1.08, 23.67], [-8.79, -0.56, 22.68], [-4.48, -0.12, 33.22], [-5.96, -0.8, 31.04], [-5.81, 0.82, 29.99], [-4.48, -0.12, 28.91], [-5.96, -0.81, 26.83], [-4.47, -0.12, 24.75], [-5.81, 0.81, 23.67], [-5.95, -0.82, 22.67], [-1.67, -0.37, 33.22], [-3.15, -1.06, 31.04], [-3.0, 0.56, 29.99], [-1.66, -0.38, 28.91], [-3.14, -1.06, 26.83], [-1.66, -0.37, 24.74], [-2.99, 0.57, 23.65], [-3.12, -1.08, 22.66], [-8.48, 2.71, 33.22], [-2.26, 8.68, 31.04], [-0.19, 0.31, 29.99], [-8.47, 2.7, 28.91], [-2.26, 8.68, 26.83], [-8.48, 2.7, 24.74], [-0.19, 0.3, 23.64], [-2.29, 8.66, 22.63], [-6.11, -2.42, 33.22], [-7.59, -3.11, 31.04], [-7.44, -1.49, 29.99], [-6.11, -2.43, 28.91], [-7.59, -3.12, 26.83], [-6.11, -2.44, 24.75], [-7.44, -1.5, 23.67], [-7.59, -3.13, 22.65], [-3.3, -2.68, 33.22], [-4.77, -3.37, 31.04], [-4.63, -1.74, 29.99], [-3.29, -2.68, 28.91], [-4.78, -3.37, 26.83], [-3.29, -2.69, 24.75], [-4.62, -1.74, 23.68], [-4.74, -3.37, 22.66], [-6.85, 5.01, 33.22], [-8.33, 4.32, 31.04], [-6.26, -4.05, 29.99], [-6.85, 5.01, 28.91], [-8.33, 4.32, 26.83], [-6.86, 5.0, 24.74], [-6.26, -4.06, 23.66], [-8.34, 4.35, 22.62]], "largest_force_eV_per_A": 0.017}, "run_times": ["structure search with the learned potential PET-MAD and D3 (167 atoms): 143 s on 16 vCPUs (AMD EPYC).", "r²SCAN+rVV10 relaxation of a slab in our DFT code, 5 runs (63 to 167 atoms): 50 to 642 s each on 16 vCPUs (AMD EPYC).", "r²SCAN+rVV10 single point of a slab in our DFT code, 5 runs (63 to 167 atoms): 35 to 595 s each on 16 vCPUs (AMD EPYC, Intel Xeon)."]}